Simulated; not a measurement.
{"formula": "SrMg4Zn", "space_group": "Pmma", "property": "electric field gradients and quadrupole couplings", "method": {"name": "r²SCAN", "program": "dft", "known_error": "In our tests on 74 crystals, 83 quadrupole couplings of various elements lay typically 10% from the measured ones, and within 25% four times in five, though small ones can be far off."}, "notes": ["The gradients are for atoms at rest. Vzz is the tensor's principal value of largest size. A coupling is the size of eQVzz/h, for the isotope's tabulated quadrupole moment Q (Stone, IAEA, INDC(NDS)-0833, 2021). A site's number counts its element's sites in the structure's order."], "caution": "Some of these results are doubtful; see the notes after them.", "structure": {"cell": {"a": 8.568, "b": 4.479, "c": 7.977}, "sites": [["Sr", "2e", 0.25, 0, 0.3949], ["Mg", "2a", 0, 0, 0], ["Mg", "2f", 0.25, 0.5, 0.0422], ["Mg", "4j", 0.0643, 0.5, 0.706], ["Zn", "2e", 0.25, 0, 0.7969]], "relaxed_in": "r²SCAN", "starting_structure": "a calculated one from the Alexandria database"}, "values": {"sites": {"Sr": {"Vzz_1e21_V_per_m2": 3.2, "asymmetry": 0.24, "isotope": "87Sr", "quadrupole_coupling_size_MHz": 23.6, "highest_NQR_line_MHz": 3.92}, "Mg1": {"Vzz_1e21_V_per_m2": -1.28, "asymmetry": 0.44, "isotope": "25Mg", "quadrupole_coupling_size_MHz": 6.16, "highest_NQR_line_MHz": 1.78}, "Mg2": {"Vzz_1e21_V_per_m2": 0.4, "asymmetry": 0.08, "isotope": "25Mg", "quadrupole_coupling_size_MHz": 1.92, "highest_NQR_line_MHz": 0.576}, "Mg3": {"Vzz_1e21_V_per_m2": 0.44, "asymmetry": 0.8, "isotope": "25Mg", "quadrupole_coupling_size_MHz": 2.1, "highest_NQR_line_MHz": 0.573}, "Zn": {"Vzz_1e21_V_per_m2": -1.69, "asymmetry": 0.79, "Vzz_axis": "along b", "isotope": "67Zn", "quadrupole_coupling_size_MHz": 4.97, "highest_NQR_line_MHz": 1.36}}}, "ground_state": {"method": "r²SCAN", "program": "dft", "energy_above_hull_meV_per_atom": 9, "magnetic_order": "none"}, "notes_on_the_results": {"notes": ["At Zn, a coarser mesh of k-points changes the gradient by 11%.", "At Sr, Mg1, Mg2 and Mg3, a coarser mesh of k-points may change the gradient by up to a quarter, or by 0.04 × 10²¹ V/m² where it is small."]}, "run_times": {"this_property": ["r²SCAN single point with electric field gradients, 2 runs (12 atoms): 11 s (300 k-points) and 15 s (648 k-points) on 16 vCPUs (AMD EPYC)."]}}